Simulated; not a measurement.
{"formula": "CuRhTeO6", "space_group": "C2/c", "property": "plasma frequency and Fermi velocity", "method": {"name": "r²SCAN+U (U = 3 eV on Cu)", "program": "The DFT code and BoltzTraP2 26.3.1", "known_error": "In our tests on 28 metals, its plasma frequencies missed the measured ones by 13% in the median and were mostly too high, most of all in the magnets Fe and FeSn, at 1.7 and 2.6 times the measured."}, "notes": ["BoltzTraP2 interpolated the bands from 860 irreducible k-points. The sums over the Fermi surface are at 300 K, without spin–orbit coupling. The plasma frequency is Drude's, unscreened. All electrons are taken to have one mean free path λ, which isn't calculated. Correlations that make electrons heavier are left out.", "These figures depend on the U, and this method can leave a real Mott insulator metallic.", "These are the figures of the magnetic order that is given, and can change much with that order.", "The remaining notes are on the crystal's structure and ground state.", "The magnetic orders were compared without spin–orbit coupling, which is strong on Rh, and can change which is lowest.", "r²SCAN+U can choose the wrong magnetic order, or give one to a crystal that really has none.", "With a U, an order of the d orbitals can distort a crystal far more than it really does."], "caution": "The crystal's structure or ground state is in some doubt; see the notes after the results.", "structure": {"cell": {"a": 5.243, "b": 8.639, "c": 8.883, "beta": 95.62}, "sites": [["Cu", "4a", 0, 0, 0], ["Rh", "4e", 0, 0.3296, 0.25], ["Te", "4e", 0, 0.666, 0.25], ["O", "8f", 0.1302, 0.4991, 0.1341], ["O", "8f", 0.1573, 0.1778, 0.6311], ["O", "8f", 0.1666, 0.169, 0.1295]], "relaxed_in": "r²SCAN+U (U = 3 eV on Cu)", "starting_structure": "a calculated one from the Alexandria database"}, "values": {"plasma_frequency_eV": 1.23, "rms_fermi_velocity_1e5_m_per_s": 1.34, "resistivity_times_mean_free_path_1e-16_ohm_m2": 47.5, "lowest_plasma_frequency_eV": 0.87, "highest_plasma_frequency_eV": 1.47, "resistivity_times_mean_free_path_along_best_axis_1e-16_ohm_m2": 37.6, "resistivity_times_mean_free_path_along_worst_axis_1e-16_ohm_m2": 78.4, "spin_polarisation_of_current_percent": -100}, "ground_state": {"method": "r²SCAN+U", "program": "dft", "energy_above_hull_meV_per_atom": 79, "magnetic_order": "ferromagnetic", "kind_of_order_is_decided_in_this_method": false}, "notes_on_the_results": {"notes": ["The plasma frequency is 1.47 eV along b, 1.27 at 4° from the normal to the bc plane and 0.87 at 4° from c, with a root mean square of 1.23.", "The resistivity times λ is 37.6 × 10⁻¹⁶ Ω m² along b, 42.0 at 3° from the normal to the bc plane and 78.4 at 3° from c, with a harmonic mean of 47.5.", "The mean plasma frequency is 0.01 eV for the majority spin and 1.23 eV for the minority spin, which add in squares. In these sums the two spins have 0.00 and 0.36 states per eV and atom. With one relaxation time, the current's spin polarisation is 100%, in favour of the minority spin.", "The remaining notes are on the crystal's structure and ground state.", "The crystal's relaxation began in space group P-31c with 18 atoms in the primitive cell, and didn't keep that symmetry.", "The magnetic order is undecided, since the lowest states are too close to rank with confidence.", "The crystal comes out as a metal with its U, which suits insulators: a U favours moments, and an order of charges or orbitals that would open a gap can be missed."]}, "run_times": {"this_property": ["r²SCAN+U single point with band energies, 6 runs (18 atoms, 768 k-points, spin-polarised): from 50 s (bands at 115 k-points) to 96 s (bands at 320 k-points) on 16 vCPUs (AMD EPYC), summing to 8.1 min.", "BoltzTraP2, band interpolation and Boltzmann transport, 3 runs (18 atoms, 9 bands): from 4 s (115 irreducible k-points) to 6 s (860 irreducible k-points) on 4 vCPUs (Intel Xeon), summing to 14 s.", "Together these used 2.2 vCPU-hours."]}}